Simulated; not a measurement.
{"formula": "CaMg4Cu", "space_group": "Pmma", "property": "optical response and colour of a metal", "method": {"name": "r²SCAN", "program": "dft", "known_error": "In our tests on 21 metals, its reflectance near 633 nm missed the measured one by 4 percentage points in the median, but by 19 to 28 in copper, TiN and AuAl₂, and in an earlier test by 38 in VN."}, "notes": ["The spectrum is that of independent particles, without local fields or spin–orbit coupling. The free electrons' damping isn't calculated, but taken as 0.1 eV. The transitions between bands are smeared by 0.1 eV, and their lifetimes, which would smooth peaks and dips, are left out.", "A reflectance is a flat surface's at normal incidence, and the colour is that of its mirror reflection in daylight. They and ε are means over polarisations. The film is free-standing and has that mean ε, and the sunlight is AM1.5G. The sphere is far smaller than the wavelength, and a value for a range is a mean over photon energy.", "The lowest plasmon is taken as the first energy at which ε₁ rises through zero with an ε₂ under 2, or under 5 if that zero is sharp. The strongest peak of energy loss can lie far higher. Over 8 eV ε₁ often grazes zero, so the plasmon can be many eV wide, and another zero could have counted. Its energy hasn't been tested against measurement."], "structure": {"cell": {"a": 8.701, "b": 4.213, "c": 7.571}, "sites": [["Ca", "2e", 0.25, 0, 0.4045], ["Mg", "2a", 0, 0, 0], ["Mg", "2f", 0.25, 0.5, 0.0459], ["Mg", "4j", 0.0656, 0.5, 0.6998], ["Cu", "2e", 0.25, 0, 0.8038]], "relaxed_in": "r²SCAN", "starting_structure": "a calculated one from the Alexandria database"}, "values": {"unscreened_plasma_energy_of_free_electrons_eV": 5.0, "least_unscreened_plasma_energy_over_polarisations_eV": 3.88, "polarisation_of_plasmon_and_onset": "along b", "lowest_plasmon_eV": 10.43, "interband_onset_eV": null, "reflectance_percent": {"450 nm": 80, "550 nm": 80, "633 nm": 79, "650 nm": 78}, "permittivity_at_633_nm": {"ε1": -21, "ε2": 16}, "interband_ε2": {"0.5 eV": 105, "0.75 eV": 45, "1 eV": 28, "1.25 eV": 29, "1.5 eV": 29, "2 eV": 14, "3 eV": 3.9, "5 eV": 2.2}, "plasmonic_quality_−ε1/ε2_at_633_nm": 1.3, "colour_CIELAB": {"L*": 92, "a*": -1, "b*": 0, "C*": 1}, "sunlight_absorbed_by_an_opaque_piece_percent": 21, "daylight_through_a_10_nm_film_percent": 28, "width_of_hyperbolic_range_eV": 0.0, "absorption_of_a_small_sphere_in_water_um2_per_um3": {"400 to 700 nm": 15, "700 to 1350 nm": 3.4}, "mean_interband_ε2_from_800_to_2500_nm": 40}, "ground_state": {"method": "r²SCAN", "program": "dft", "energy_above_hull_meV_per_atom": 25, "magnetic_order": "none"}, "notes_on_the_results": {"notes": ["The free electrons' plasma energy is 5.00 eV (5.4 along a, 5.6 along b and 3.9 along c). The plasmon is given for light polarised along b, where the crystal conducts best. With the transitions between bands, the lowest plasmon lies at 10.43 eV, where that polarisation's ε₁ rises through zero and ε₂, with the free electrons' part, is 0.25.", "For light polarised along b, the ε₂ of the transitions between bands is already over 1 at 0.3 eV, the lowest energy that is looked at, so no onset is given. A clear window, in which it stays under 1 just above the plasmon, is looked for only where the plasmon lies under 5 eV.", "At 633 nm, depending on the polarisation, it reflects 79% along a, 81% along b and 76% along c, a contrast of 5 points.", "The absorption of a small sphere of it in water has no strong, clear peak between 0.5 and 5 eV, but rises to 229 μm² per μm³ by 5 eV. The sphere's plasmon needs ε₁ near −3.5 and a small ε₂."]}, "run_times": {"this_property": ["r²SCAN single point with independent-particle optics (12 atoms, 224 k-points, 112-point k-mesh for the optics, 160 bands, k·p interpolation between the k-points): 2.2 min on 4 vCPUs (AMD EPYC)."]}}